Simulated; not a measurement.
{"formula": "Cs2U2SnTe6", "space_group": "C2/m", "property": "Mössbauer parameters", "of": {"nucleus": "119Sn"}, "method": {"name": "r²SCAN+rVV10", "program": "dft", "known_error": "In our tests its isomer shifts missed 27 measured ones by 0.12 mm/s on average, and its splittings were typically a quarter off, and too large for tin(II)."}, "notes": ["The parameters are for atoms at rest. Velocities are for the γ ray of 23.87 keV. The splitting has the sign of eQVzz, for the excited level's tabulated quadrupole moment Q of −132 mb (Stone, IAEA, INDC(NDS)-0833, 2021).", "The hyperfine field rests on the calculated magnetic order, leaves out its orbital and dipolar parts, and isn't given as a value. At Sb in Pd₂MnSb it was 15% too large (Phys. Rev. C 13, OSTI 7362589).", "The isomer shift is against CaSnO₃ or SnO₂, from the density at the nucleus by a straight line that is fitted to the measured shifts of 27 sites. How well it ranks similar crystals hasn't been tested.", "Spin–orbit coupling is left out, which can move the gradients at and beside U, Sn and Te. In our tests it moved some heavy elements' by next to nothing, and Bi's in Bi₂Se₃ by over half.", "The gradients are those of the magnetic state, whose order, uneven filling of the orbitals or slight distortion can give a site a gradient or an asymmetry that the structure's symmetry forbids.", "The remaining notes are on the crystal's structure and ground state.", "A partly filled 5f shell has several states in r²SCAN, and a calculation can end in one that is up to 0.1 eV per atom above the lowest, with another gap and another ranking of the magnetic orders.", "The ground state's moments on uranium are the spins alone, without the orbital moments that spin–orbit coupling brings. The real moments on uranium, and their order, may be quite different, or they may vanish.", "Spin–orbit coupling, which is left out, splits the 5f bands of uranium, and may change the band gap markedly.", "r²SCAN+rVV10 can choose the wrong magnetic order, or give one to a crystal that really has none."], "caution": "The crystal's structure or ground state is in some doubt; see the notes after the results.", "structure": {"cell": {"a": 7.769, "b": 13.497, "c": 9.325, "beta": 105.45}, "sites": [["Cs", "4g", 0, 0.1612, 0], ["U", "4h", 0, 0.3326, 0.5], ["Sn", "2c", 0, 0, 0.5], ["Te", "4i", 0.2878, 0, 0.3085], ["Te", "8j", 0.2347, 0.1713, 0.6903]], "relaxed_in": "r²SCAN+rVV10", "starting_structure": "a calculated one from the Alexandria database"}, "values": {"sites": {"Sn": {"isomer_shift_mm_per_s": 3.69, "quadrupole_splitting_mm_per_s": 0.25, "Vzz_1e21_V_per_m2": -3.07, "asymmetry": 0.1, "Vzz_axis": "at 58° to its shortest bond (to Te)", "contact_hyperfine_field_T": null}}}, "ground_state": {"method": "r²SCAN+rVV10", "program": "dft", "energy_above_hull_meV_per_atom": 20, "magnetic_order": "ferromagnetic", "kind_of_order_is_decided_in_this_method": false}, "notes_on_the_results": {"notes": ["At Sn the calculation gives a contact hyperfine field of −45.5 T, counted as positive along the crystal's net spin moment.", "By Löwdin's projections, Sn's valence shell holds 1.91 s and 1.84 p electrons, of which the p orbital along the axis of Vzz holds 0.64 electrons, and the two across it 0.60 each on average. These counts move charge from anions to cations, so they compare only between sites with like neighbours, and to about 0.03 electron. In our tests an imbalance of under 0.2 electron followed the gradient poorly. In a few test crystals an s electron was worth about +3.6 mm/s of shift, and a p electron −0.4.", "The remaining notes are on the crystal's structure and ground state.", "The magnetic order is undecided, since the states that were compared may fill their orbitals differently.", "The gap depends on the magnetic order: on the k-points of the final runs in r²SCAN+rVV10, an order with opposed spins at +10.1 meV per U has a gap about 0.3 eV wider than the given order's.", "In r²SCAN+rVV10, a gap as narrow as this crystal's is often half the real one, or less."]}, "run_times": {"this_property": ["r²SCAN+rVV10 single point with electric field gradients (11 atoms, 100 k-points, spin-polarised): 2.4 min on 16 vCPUs (Intel Xeon).", "r²SCAN+rVV10 single point (11 atoms, 100 k-points, spin-polarised): 96 s on 16 vCPUs (Intel Xeon).", "Together these used 63 vCPU-minutes."]}}